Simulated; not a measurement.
{"formula": "Pd5Ag2Au5", "space_group": "C2/m", "property": "Mössbauer parameters", "of": {"nucleus": "197Au"}, "method": {"name": "r²SCAN", "program": "dft", "known_error": "Those of linear gold(I) were 11 to 38% too small, and those of square-planar gold(III) up to 1.9 mm/s off, most of all where the measured one is near zero."}, "notes": ["Spin–orbit coupling is left out, which can move the gradients at and beside Au. In our tests it moved some heavy elements' by next to nothing, and Bi's in Bi₂Se₃ by over half.", "Where the asymmetry is near 1, the signs and Vzz's axis say little."], "caution": "Some of these results are doubtful; see the notes after them.", "values": {"sites": {"Au1": {"isomer_shift_mm_per_s": null, "quadrupole_splitting_mm_per_s": 0.26, "Vzz_1e21_V_per_m2": 2.43, "asymmetry": 0.32, "Vzz_axis": "towards a neighbouring Ag"}, "Au2": {"isomer_shift_mm_per_s": null, "quadrupole_splitting_mm_per_s": -0.15, "Vzz_1e21_V_per_m2": -1.36, "asymmetry": 0.34, "Vzz_axis": "at 45° to its shortest bond (to Pd)"}, "Au3": {"isomer_shift_mm_per_s": null, "quadrupole_splitting_mm_per_s": -0.21, "Vzz_1e21_V_per_m2": -1.72, "asymmetry": 0.92, "Vzz_axis": "along b"}}}, "structure": {"cell": {"a": 12.147, "b": 3.98, "c": 9.104, "beta": 117.09}, "sites": [["Pd", "2a", 0, 0, 0], ["Pd", "4i", 0.0848, 0, 0.7491], ["Pd", "4i", 0.1665, 0, 0.4994], ["Ag", "4i", 0.4176, 0, 0.7475], ["Au", "2d", 0, 0.5, 0.5], ["Au", "4i", 0.2495, 0, 0.2542], ["Au", "4i", 0.3354, 0, 0.0012]], "relaxed_in": "r²SCAN", "starting_structure": "a calculated one from the Alexandria database"}, "ground_state": {"method": "r²SCAN", "program": "dft", "energy_above_hull_meV_per_atom": 10, "magnetic_order": "none"}, "notes_on_the_results": {"notes": ["The parameters are for atoms at rest. Velocities are for the γ ray of 77.3 keV. The splitting has the sign of eQVzz, for the ground level's tabulated quadrupole moment Q of +547 mb (Stone, IAEA, INDC(NDS)-0833, 2021). A site's number counts its element's sites in the structure's order.", "At Au1 the isomer shift comes out as +0.68 mm/s.", "At Au1, a coarser mesh of k-points changes the quadrupole splitting by 0.01 mm/s.", "At Au2 the isomer shift comes out as +0.34 mm/s.", "At Au2, a coarser mesh of k-points changes the quadrupole splitting by 0.02 mm/s.", "At Au3 the isomer shift comes out as +0.28 mm/s.", "By Löwdin's projections in the DFT code, Au1's d orbitals hold 9.74 electrons, and dxy + dx²−y² − (dxz + dyz)/2 − dz² is −0.01, with z along the axis of Vzz; Au2's d orbitals hold 9.75 electrons, and dxy + dx²−y² − (dxz + dyz)/2 − dz² is +0.01, with z along the axis of Vzz; Au3's d orbitals hold 9.76 electrons, and dxy + dx²−y² − (dxz + dyz)/2 − dz² is 0.00, with z along the axis of Vzz. These counts move charge from anions to cations, so they compare only between sites with like neighbours, and to about 0.03 electron. A positive imbalance makes Vzz more positive, but uneven p orbitals, which aren't counted, often outweigh it.", "The isomer shift is against a source in Pt, from the density at the nucleus by a straight line that is fitted to the measured shifts of 12 sites. It misses those by nearly a fifth of their range, so the shift isn't given as a value."]}, "run_times": {"this_property": ["r²SCAN single point with electric field gradients (12 atoms, 960 k-points): 24 s on 16 vCPUs (Intel Xeon).", "r²SCAN single point with electric field gradients on a coarser k-mesh as a check (12 atoms, 480 k-points): 2.1 min on 4 vCPUs (Intel Xeon).", "r²SCAN single point (12 atoms, 480 k-points): 45 s on 16 vCPUs (Intel Xeon).", "Together these used 27 vCPU-minutes."]}}